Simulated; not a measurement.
{"formula": "SrLaMgTaO6", "space_group": "F-43m", "property": "Bader charges", "method": {"name": "r²SCAN, with Bader's analysis of the density", "program": "our DFT code", "known_error": "In our tests on over 100 crystals, our DFT code's and VASP's mean charges of an element differed by 0.01 e in the median, and by about 0.3 e at most, in perchlorates, where our DFT code's match a calculation with all the electrons."}, "notes": ["A Bader charge is not an oxidation state: in a salt it's usually smaller, and in an alloy it also counts how the atoms share the space.", "Our own script averages the atoms' charges, and gives any maximum of the density on a bond between two like atoms of a non-metal or metalloid to those atoms.", "The values leave out spin–orbit coupling.", "The remaining notes are on the crystal's structure and ground state.", "In a wide-gap oxide of Ti, V, Nb, Ta, Mo or W, the gap in r²SCAN is typically 0 to 15% below the measured edge of absorption, by our tests."], "structure": {"cell": {"a": 7.956}, "sites": [["Sr", "4a", 0, 0, 0], ["La", "4b", 0.5, 0.5, 0.5], ["Mg", "4c", 0.25, 0.25, 0.25], ["Ta", "4d", 0.75, 0.75, 0.75], ["O", "24g", 0.5029, 0.25, 0.25]], "relaxed_in": "r²SCAN", "starting_structure": "a calculated one from the Alexandria database"}, "values": {"mean_charges_e": {"Sr": 1.63, "La": 2.19, "Mg": 1.76, "Ta": 2.98, "O": -1.43}, "mean_basin_volumes_Å3": {"Sr": 16.0, "La": 18.7, "Mg": 4.2, "Ta": 8.4, "O": 13.1}}, "ground_state": {"method": "r²SCAN", "program": "our DFT code", "energy_above_hull_meV_per_atom": 56, "magnetic_order": "none"}, "notes_on_the_results": {"notes": ["The remaining notes are on the crystal's structure and ground state.", "The crystal lies 56 meV per atom above another structure of this formula, one from the Materials Project in space group Pc."]}, "run_times": {"this_property": ["Our DFT code, r²SCAN single point with Bader charges (10 atoms, 7×7×7 k-mesh): 9 s on 4 vCPUs (AMD EPYC)."]}}